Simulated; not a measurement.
{"formula": "C16H18OS", "space_group": "P-1", "property": "refractive index and optical absorption", "method": {"name": "r²SCAN+rVV10 by independent particles, moved to HSE06's gap, without excitons, local fields, phonons or spin–orbit coupling", "program": "dft", "known_error": "In our tests on three crystals of molecules or rare-gas atoms the refractive index was 6 to 9% too high, partly because their relaxed cells are denser than the measured ones."}, "notes": ["Local fields, which are strong in a molecule or a molecular ion, would lower the index most along its bonds, and can halve the birefringence, though they hardly changed a carbonate's.", "The onsets rest on HSE06's gap, which is too narrow in such crystals, and leave out excitons, which lower a real edge and so take back much of that error, or reverse it. In our two tests, that gap lay 0.3 and 0.4 eV above the measured edge of absorption.", "Coordinates of k are in the reciprocal axes of the conventional cell.", "The remaining notes are on the crystal's structure and ground state.", "In a crystal of molecules, the gap in r²SCAN+rVV10 was typically 35 to 45% narrower than by G₀W₀ in our tests."], "structure": {"cell": {"a": 5.457, "b": 8.905, "c": 13.469, "alpha": 84.11, "beta": 86.36, "gamma": 84.4}, "sites": [["C", "2i", 0.0248, 0.1235, 0.3655], ["C", "2i", 0.0307, 0.0136, 0.8064], ["C", "2i", 0.1589, 0.0805, 0.1951], ["C", "2i", 0.1642, 0.9699, 0.6373], ["C", "2i", 0.1855, 0.1485, 0.2823], ["C", "2i", 0.1914, 0.0391, 0.7235], ["C", "2i", 0.2237, 0.2516, 0.0389], ["C", "2i", 0.2332, 0.4614, 0.6341], ["C", "2i", 0.2463, 0.4594, 0.8805], ["C", "2i", 0.26, 0.3807, 0.5506], ["C", "2i", 0.3235, 0.11, 0.1027], ["C", "2i", 0.3424, 0.7294, 0.3986], ["C", "2i", 0.369, 0.6477, 0.3153], ["C", "2i", 0.3883, 0.5372, 0.7918], ["C", "2i", 0.4192, 0.4496, 0.7015], ["C", "2i", 0.473, 0.2859, 0.5336], ["H", "2i", 0.0483, 0.1758, 0.4331], ["H", "2i", 0.0501, 0.0688, 0.8733], ["H", "2i", 0.0358, 0.2431, 0.0171], ["H", "2i", 0.0638, 0.4327, 0.862], ["H", "2i", 0.0673, 0.5363, 0.647], ["H", "2i", 0.1149, 0.3928, 0.4983], ["H", "2i", 0.1768, 0.8048, 0.4097], ["H", "2i", 0.226, 0.3539, 0.0772], ["H", "2i", 0.2308, 0.5289, 0.9434], ["H", "2i", 0.2242, 0.6605, 0.2626], ["H", "2i", 0.2874, 0.9915, 0.5721], ["H", "2i", 0.3347, 0.2198, 0.2853], ["H", "2i", 0.3368, 0.1132, 0.7258], ["H", "2i", 0.2898, 0.6489, 0.7733], ["H", "2i", 0.3323, 0.0123, 0.0591], ["H", "2i", 0.4306, 0.444, 0.184], ["H", "2i", 0.511, 0.1233, 0.1224], ["H", "2i", 0.4955, 0.2253, 0.4673], ["O", "2i", 0.3382, 0.6882, 0.0509], ["S", "2i", 0.4091, 0.2789, 0.923]], "relaxed_in": "r²SCAN+rVV10", "starting_structure": "a measured one from the Crystallography Open Database"}, "values": {"refractive_index_at_long_wavelengths": 1.75, "electronic_permittivity": 3.06, "refractive_index_at_589_nm": 1.78, "refractive_index_at_589_nm_by_polarisation": {"at 27° from b": 1.68, "at 6° from a": 1.81, "at 19° from c": 1.86}, "birefringence_at_long_wavelengths": 0.168, "birefringence_at_589_nm": 0.185, "abbe_number": 30, "onset_of_direct_absorption_at_1_per_μm_eV": 5.2, "onset_above_band_gap_eV": 0.29, "onset_of_direct_absorption_at_10_per_μm_eV": 5.65, "direct_absorption_at_589_nm_per_μm": 0, "efficiency_of_an_ideal_solar_cell_0.5_μm_thick_by_direct_absorption_percent": 0.0}, "ground_state": {"method": "r²SCAN+rVV10", "program": "dft", "energy_above_hull_meV_per_atom": 144, "magnetic_order": "none"}, "notes_on_the_results": {"notes": ["Every transition is moved up by 1.02 eV, which makes the least direct gap 4.93 eV, as in HSE06. The band gap in HSE06 is 4.91 eV, and without phonons nothing is absorbed between the two.", "The transition across r²SCAN+rVV10's least direct gap, at a point near k = (0.01, 0.11, 0.22), is weak: its Kane energy 2|p|²/m is 0.03 eV, as a mean over polarisations. The first transition at that point whose mean Kane energy is 1 eV or more lies 0.77 eV higher.", "Some polarisation reaches 1 per μm at 5.11 eV, and at 5.48 eV all of them do, a spread of 0.37 eV. The first polarisation lies at 34° from c and the last at 22° from b, 82° apart.", "Up to 12 eV, the mean ε₂, smoothed by 0.1 eV, has a peak of 7.9 at 6.3 eV."]}, "run_times": {"this_property": ["HSE06 single point with band energies (72 atoms, 12 k-points, bands at 7 k-points): 23 s on 32 vCPUs (Intel Xeon).", "r²SCAN+rVV10 single point with independent-particle optics (72 atoms, 30 k-points, 258 bands, k·p interpolation between the k-points): 80 s on 16 vCPUs (Intel Xeon).", "r²SCAN+rVV10 single point with independent-particle optics (72 atoms, 30 k-points, 1 k-point for the optics, 105 empty bands): 39 s on 16 vCPUs (Intel Xeon).", "Together these used 44 vCPU-minutes."]}}